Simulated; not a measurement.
{"formula": "AgTeO2(NO3)", "space_group": "Pbcn", "property": "infrared spectrum", "method": {"name": "r²SCAN, from the harmonic vibrations at Γ and the Born charges", "program": "dft", "known_error": "In our tests of r²SCAN on 200 measured infrared and Raman lines of 41 crystals, half of the frequencies were within 1.6% and nine in ten within 7%, soft ones worst, but no intensity was compared with a measurement."}, "notes": ["By symmetry, the optical modes are 10Ag + 14B1g + 10B2g + 14B3g, seen in Raman spectra alone; 13B1u + 9B2u + 13B3u, seen in infrared spectra alone; and 10Au, seen in neither.", "Only a few kinds of bond are examined in naming a mode's motion, so it may also stretch others.", "The lines are at their harmonic, transverse frequencies. Stability away from Γ wasn't calculated. Intensities are areas, averaged over directions and for a mole of the formula as it's written. A relative one has the largest as 100, and is null where symmetry forbids the line. Brackets give the direction of the field that is absorbed. Only the main shares of the kinetic energy are given.", "The values leave out spin–orbit coupling.", "The remaining notes are on the crystal's structure and ground state.", "r²SCAN puts Cu's and Ag's filled d levels too high, so such a compound's gap is typically 0.8 to 1.5 eV too narrow, and can close."], "caution": "Some of these results are doubtful; see the notes after them.", "values": {"infrared_active_lines": 35, "strongest_line_cm-1": 1345, "its_intensity_km_per_mol": 1451, "total_intensity_km_per_mol": 5243, "highest_polar_longitudinal_frequency_cm-1": 1412, "lines": [{"frequency_cm-1": 19, "symmetry": "B1u (∥ c)", "relative_intensity": 0, "raman_active": false, "kinetic_energy": "Te 53%, Ag 29%, O 17%"}, {"frequency_cm-1": 31, "symmetry": "B3u (∥ a)", "relative_intensity": 0, "raman_active": false, "kinetic_energy": "Te 42%, Ag 29%, O 25%"}, {"frequency_cm-1": 37, "symmetry": "B3g", "relative_intensity": null, "raman_active": true, "kinetic_energy": "O 56%, Ag 28%, N 16%", "motion": "shifts NO₃ groups"}, {"frequency_cm-1": 43, "symmetry": "B1g", "relative_intensity": null, "raman_active": true, "kinetic_energy": "Ag 74%, O 20%"}, {"frequency_cm-1": 55, "symmetry": "B1u (∥ c)", "relative_intensity": 0, "raman_active": false, "kinetic_energy": "Ag 51%, O 28%, Te 20%"}, {"frequency_cm-1": 59, "symmetry": "B3u (∥ a)", "relative_intensity": 1, "raman_active": false, "kinetic_energy": "O 60%, Te 25%"}, {"frequency_cm-1": 60, "symmetry": "B3g", "relative_intensity": null, "raman_active": true, "kinetic_energy": "Ag 66%, O 29%"}, {"frequency_cm-1": 62, "symmetry": "B2g", "relative_intensity": null, "raman_active": true, "kinetic_energy": "Ag 84%"}, {"frequency_cm-1": 63, "symmetry": "Au", "relative_intensity": null, "raman_active": false, "kinetic_energy": "Te 46%, Ag 42%"}, {"frequency_cm-1": 63, "symmetry": "B3u (∥ a)", "relative_intensity": 0, "raman_active": false, "kinetic_energy": "Ag 63%, Te 24%"}, {"frequency_cm-1": 70, "symmetry": "Ag", "relative_intensity": null, "raman_active": true, "kinetic_energy": "Ag 91%"}, {"frequency_cm-1": 73, "symmetry": "B1g", "relative_intensity": null, "raman_active": true, "kinetic_energy": "O 53%, Ag 20%, Te 20%"}, {"frequency_cm-1": 82, "symmetry": "B3g", "relative_intensity": null, "raman_active": true, "kinetic_energy": "Te 69%, O 18%"}, {"frequency_cm-1": 83, "symmetry": "B1g", "relative_intensity": null, "raman_active": true, "kinetic_energy": "Te 50%, Ag 29%, O 20%"}, {"frequency_cm-1": 84, "symmetry": "B1u (∥ c)", "relative_intensity": 0, "raman_active": false, "kinetic_energy": "O 66%, Te 18%"}, {"frequency_cm-1": 88, "symmetry": "B2u (∥ b)", "relative_intensity": 1, "raman_active": false, "kinetic_energy": "Ag 67%, Te 22%"}, {"frequency_cm-1": 88, "symmetry": "Au", "relative_intensity": null, "raman_active": false, "kinetic_energy": "Ag 54%, Te 36%"}, {"frequency_cm-1": 102, "symmetry": "B1g", "relative_intensity": null, "raman_active": true, "kinetic_energy": "O 66%, Ag 20%", "motion": "shifts NO₃ groups"}, {"frequency_cm-1": 102, "symmetry": "B1u (∥ c)", "relative_intensity": 4, "raman_active": false, "kinetic_energy": "O 67%, Ag 18%"}, {"frequency_cm-1": 107, "symmetry": "B3g", "relative_intensity": null, "raman_active": true, "kinetic_energy": "Ag 50%, O 45%"}, {"frequency_cm-1": 108, "symmetry": "B3u (∥ a)", "relative_intensity": 1, "raman_active": false, "kinetic_energy": "O 90%", "motion": "turns NO₃ groups"}, {"frequency_cm-1": 109, "symmetry": "B3g", "relative_intensity": null, "raman_active": true, "kinetic_energy": "O 48%, Ag 37%"}, {"frequency_cm-1": 116, "symmetry": "B2u (∥ b)", "relative_intensity": 5, "raman_active": false, "kinetic_energy": "O 60%, Te 24%, N 15%", "motion": "shifts NO₃ groups"}, {"frequency_cm-1": 116, "symmetry": "Ag", "relative_intensity": null, "raman_active": true, "kinetic_energy": "O 79%, N 19%", "motion": "shifts NO₃ groups"}, {"frequency_cm-1": 120, "symmetry": "B1g", "relative_intensity": null, "raman_active": true, "kinetic_energy": "Ag 45%, O 45%"}, {"frequency_cm-1": 121, "symmetry": "Au", "relative_intensity": null, "raman_active": false, "kinetic_energy": "O 79%, N 20%", "motion": "shifts NO₃ groups"}, {"frequency_cm-1": 121, "symmetry": "B3u (∥ a)", "relative_intensity": 2, "raman_active": false, "kinetic_energy": "Ag 53%, Te 25%, O 21%"}, {"frequency_cm-1": 122, "symmetry": "B1u (∥ c)", "relative_intensity": 0, "raman_active": false, "kinetic_energy": "Ag 41%, O 35%, Te 23%"}, {"frequency_cm-1": 134, "symmetry": "B2g", "relative_intensity": null, "raman_active": true, "kinetic_energy": "O 66%, N 20%", "motion": "shifts NO₃ groups"}, {"frequency_cm-1": 144, "symmetry": "Ag", "relative_intensity": null, "raman_active": true, "kinetic_energy": "O 95%", "motion": "turns NO₃ groups"}, {"frequency_cm-1": 145, "symmetry": "Au", "relative_intensity": null, "raman_active": false, "kinetic_energy": "O 95%", "motion": "turns NO₃ groups"}, {"frequency_cm-1": 149, "symmetry": "B1g", "relative_intensity": null, "raman_active": true, "kinetic_energy": "O 78%"}, {"frequency_cm-1": 149, "symmetry": "B1u (∥ c)", "relative_intensity": 4, "raman_active": false, "kinetic_energy": "O 78%", "motion": "shifts NO₃ groups"}, {"frequency_cm-1": 159, "symmetry": "B1g", "relative_intensity": null, "raman_active": true, "kinetic_energy": "O 85%", "motion": "shifts NO₃ groups"}, {"frequency_cm-1": 164, "symmetry": "B1u (∥ c)", "relative_intensity": 0, "raman_active": false, "kinetic_energy": "O 93%", "motion": "turns NO₃ groups"}, {"frequency_cm-1": 168, "symmetry": "B3g", "relative_intensity": null, "raman_active": true, "kinetic_energy": "O 88%"}, {"frequency_cm-1": 169, "symmetry": "B3u (∥ a)", "relative_intensity": 0, "raman_active": false, "kinetic_energy": "O 89%"}, {"frequency_cm-1": 177, "symmetry": "B3u (∥ a)", "relative_intensity": 0, "raman_active": false, "kinetic_energy": "O 87%"}, {"frequency_cm-1": 177, "symmetry": "B3g", "relative_intensity": null, "raman_active": true, "kinetic_energy": "O 85%"}, {"frequency_cm-1": 200, "symmetry": "B2g", "relative_intensity": null, "raman_active": true, "kinetic_energy": "O 98%"}, {"frequency_cm-1": 206, "symmetry": "Ag", "relative_intensity": null, "raman_active": true, "kinetic_energy": "O 96%"}, {"frequency_cm-1": 209, "symmetry": "B3g", "relative_intensity": null, "raman_active": true, "kinetic_energy": "O 89%"}, {"frequency_cm-1": 210, "symmetry": "B1g", "relative_intensity": null, "raman_active": true, "kinetic_energy": "O 91%"}, {"frequency_cm-1": 216, "symmetry": "B3u (∥ a)", "relative_intensity": 0, "raman_active": false, "kinetic_energy": "O 75%"}, {"frequency_cm-1": 217, "symmetry": "B2u (∥ b)", "relative_intensity": 0, "raman_active": false, "kinetic_energy": "O 100%", "motion": "turns NO₃ groups"}, {"frequency_cm-1": 219, "symmetry": "B1u (∥ c)", "relative_intensity": 4, "raman_active": false, "kinetic_energy": "O 75%"}, {"frequency_cm-1": 220, "symmetry": "B2g", "relative_intensity": null, "raman_active": true, "kinetic_energy": "O 95%", "motion": "turns NO₃ groups"}, {"frequency_cm-1": 236, "symmetry": "Ag", "relative_intensity": null, "raman_active": true, "kinetic_energy": "Te 94%"}, {"frequency_cm-1": 238, "symmetry": "B2g", "relative_intensity": null, "raman_active": true, "kinetic_energy": "Te 89%"}, {"frequency_cm-1": 251, "symmetry": "B3g", "relative_intensity": null, "raman_active": true, "kinetic_energy": "Te 92%"}, {"frequency_cm-1": 252, "symmetry": "B1g", "relative_intensity": null, "raman_active": true, "kinetic_energy": "Te 92%"}, {"frequency_cm-1": 329, "symmetry": "B2u (∥ b)", "relative_intensity": 5, "raman_active": false, "kinetic_energy": "O 93%"}, {"frequency_cm-1": 334, "symmetry": "B3u (∥ a)", "relative_intensity": 6, "raman_active": false, "kinetic_energy": "O 87%", "motion": "stretches Te–O"}, {"frequency_cm-1": 334, "symmetry": "B1u (∥ c)", "relative_intensity": 83, "raman_active": false, "kinetic_energy": "O 87%", "motion": "stretches Te–O"}, {"frequency_cm-1": 340, "symmetry": "Au", "relative_intensity": null, "raman_active": false, "kinetic_energy": "O 94%"}, {"frequency_cm-1": 486, "symmetry": "B2u (∥ b)", "relative_intensity": 3, "raman_active": false, "kinetic_energy": "O 98%", "motion": "stretches Te–O"}, {"frequency_cm-1": 490, "symmetry": "Au", "relative_intensity": null, "raman_active": false, "kinetic_energy": "O 98%", "motion": "stretches Te–O"}, {"frequency_cm-1": 496, "symmetry": "Ag", "relative_intensity": null, "raman_active": true, "kinetic_energy": "O 100%", "motion": "stretches Te–O"}, {"frequency_cm-1": 496, "symmetry": "B2g", "relative_intensity": null, "raman_active": true, "kinetic_energy": "O 100%", "motion": "stretches Te–O"}, {"frequency_cm-1": 498, "symmetry": "B1g", "relative_intensity": null, "raman_active": true, "kinetic_energy": "O 96%", "motion": "stretches Te–O"}, {"frequency_cm-1": 498, "symmetry": "B3g", "relative_intensity": null, "raman_active": true, "kinetic_energy": "O 96%", "motion": "stretches Te–O"}, {"frequency_cm-1": 564, "symmetry": "B3u (∥ a)", "relative_intensity": 15, "raman_active": false, "kinetic_energy": "O 86%", "motion": "stretches Te–O"}, {"frequency_cm-1": 565, "symmetry": "B1u (∥ c)", "relative_intensity": 16, "raman_active": false, "kinetic_energy": "O 86%", "motion": "stretches Te–O"}, {"frequency_cm-1": 649, "symmetry": "B1g", "relative_intensity": null, "raman_active": true, "kinetic_energy": "O 96%", "motion": "stretches Te–O"}, {"frequency_cm-1": 649, "symmetry": "B3g", "relative_intensity": null, "raman_active": true, "kinetic_energy": "O 96%", "motion": "stretches Te–O"}, {"frequency_cm-1": 671, "symmetry": "Ag", "relative_intensity": null, "raman_active": true, "kinetic_energy": "O 97%", "motion": "stretches Te–O"}, {"frequency_cm-1": 671, "symmetry": "B2g", "relative_intensity": null, "raman_active": true, "kinetic_energy": "O 97%", "motion": "stretches Te–O"}, {"frequency_cm-1": 673, "symmetry": "B2u (∥ b)", "relative_intensity": 23, "raman_active": false, "kinetic_energy": "O 92%", "motion": "stretches Te–O"}, {"frequency_cm-1": 701, "symmetry": "Au", "relative_intensity": null, "raman_active": false, "kinetic_energy": "O 91%", "motion": "stretches Te–O"}, {"frequency_cm-1": 707, "symmetry": "Au", "relative_intensity": null, "raman_active": false, "kinetic_energy": "O 94%", "motion": "bends NO₃ groups"}, {"frequency_cm-1": 707, "symmetry": "Ag", "relative_intensity": null, "raman_active": true, "kinetic_energy": "O 94%", "motion": "bends NO₃ groups"}, {"frequency_cm-1": 710, "symmetry": "B2g", "relative_intensity": null, "raman_active": true, "kinetic_energy": "O 93%", "motion": "bends NO₃ groups"}, {"frequency_cm-1": 711, "symmetry": "B2u (∥ b)", "relative_intensity": 0, "raman_active": false, "kinetic_energy": "O 93%", "motion": "bends NO₃ groups"}, {"frequency_cm-1": 718, "symmetry": "B3u (∥ a)", "relative_intensity": 0, "raman_active": false, "kinetic_energy": "O 93%", "motion": "bends NO₃ groups"}, {"frequency_cm-1": 718, "symmetry": "B3g", "relative_intensity": null, "raman_active": true, "kinetic_energy": "O 93%", "motion": "bends NO₃ groups"}, {"frequency_cm-1": 718, "symmetry": "B1g", "relative_intensity": null, "raman_active": true, "kinetic_energy": "O 93%", "motion": "bends NO₃ groups"}, {"frequency_cm-1": 718, "symmetry": "B1u (∥ c)", "relative_intensity": 0, "raman_active": false, "kinetic_energy": "O 93%", "motion": "bends NO₃ groups"}, {"frequency_cm-1": 799, "symmetry": "B3g", "relative_intensity": null, "raman_active": true, "kinetic_energy": "N 77%, O 23%", "motion": "bends NO₃ groups"}, {"frequency_cm-1": 799, "symmetry": "B3u (∥ a)", "relative_intensity": 0, "raman_active": false, "kinetic_energy": "N 77%, O 23%", "motion": "bends NO₃ groups"}, {"frequency_cm-1": 802, "symmetry": "B1u (∥ c)", "relative_intensity": 1, "raman_active": false, "kinetic_energy": "N 77%, O 23%", "motion": "bends NO₃ groups"}, {"frequency_cm-1": 802, "symmetry": "B1g", "relative_intensity": null, "raman_active": true, "kinetic_energy": "N 77%, O 23%", "motion": "bends NO₃ groups"}, {"frequency_cm-1": 1063, "symmetry": "B2u (∥ b)", "relative_intensity": 1, "raman_active": false, "kinetic_energy": "O 99%", "motion": "stretches N–O symmetrically"}, {"frequency_cm-1": 1064, "symmetry": "B2g", "relative_intensity": null, "raman_active": true, "kinetic_energy": "O 100%", "motion": "stretches N–O symmetrically"}, {"frequency_cm-1": 1064, "symmetry": "Au", "relative_intensity": null, "raman_active": false, "kinetic_energy": "O 99%", "motion": "stretches N–O symmetrically"}, {"frequency_cm-1": 1064, "symmetry": "Ag", "relative_intensity": null, "raman_active": true, "kinetic_energy": "O 99%", "motion": "stretches N–O symmetrically"}, {"frequency_cm-1": 1321, "symmetry": "Au", "relative_intensity": null, "raman_active": false, "kinetic_energy": "N 72%, O 28%", "motion": "stretches N–O antisymmetrically"}, {"frequency_cm-1": 1322, "symmetry": "Ag", "relative_intensity": null, "raman_active": true, "kinetic_energy": "N 72%, O 28%", "motion": "stretches N–O antisymmetrically"}, {"frequency_cm-1": 1345, "symmetry": "B2u (∥ b)", "relative_intensity": 100, "raman_active": false, "kinetic_energy": "N 71%, O 29%", "motion": "stretches N–O antisymmetrically"}, {"frequency_cm-1": 1370, "symmetry": "B3g", "relative_intensity": null, "raman_active": true, "kinetic_energy": "N 71%, O 29%", "motion": "stretches N–O antisymmetrically"}, {"frequency_cm-1": 1370, "symmetry": "B3u (∥ a)", "relative_intensity": 44, "raman_active": false, "kinetic_energy": "N 71%, O 29%", "motion": "stretches N–O antisymmetrically"}, {"frequency_cm-1": 1381, "symmetry": "B1u (∥ c)", "relative_intensity": 38, "raman_active": false, "kinetic_energy": "N 71%, O 29%", "motion": "stretches N–O antisymmetrically"}, {"frequency_cm-1": 1381, "symmetry": "B1g", "relative_intensity": null, "raman_active": true, "kinetic_energy": "N 71%, O 29%", "motion": "stretches N–O antisymmetrically"}, {"frequency_cm-1": 1413, "symmetry": "B2g", "relative_intensity": null, "raman_active": true, "kinetic_energy": "N 70%, O 30%", "motion": "stretches N–O antisymmetrically"}]}, "structure": {"cell": {"a": 5.561, "b": 14.187, "c": 5.316}, "sites": [["Ag", "4c", 0, 0.1168, 0.25], ["N", "4c", 0, 0.7567, 0.25], ["Te", "4c", 0, 0.4381, 0.25], ["O", "4c", 0, 0.846, 0.25], ["O", "8d", 0.144, 0.2864, 0.6113], ["O", "8d", 0.2056, 0.4772, 0.9369]], "relaxed_in": "r²SCAN", "starting_structure": "a measured one from the Crystallography Open Database"}, "ground_state": {"method": "r²SCAN", "program": "dft", "energy_above_hull_meV_per_atom": 15, "magnetic_order": "none"}, "notes_on_the_results": {"notes": ["The second strongest line, at 334 cm⁻¹, is 83% as strong as the strongest, so a small error could make them change places.", "The Born charges, as means over directions and each element's atoms, are 1.40 for Ag, 2.26 for N, 4.09 for Te and −1.55 for O. A line's dipole needn't follow from the mean Born charges, since their principal values run from −0.02 to 3.63 for N, from 2.93 to 6.15 for Te and from −3.32 to −0.50 for O.", "The lowest vibration at Γ, at 19 cm⁻¹, is too near zero to tell whether the crystal would distort."]}, "run_times": {"this_property": ["r²SCAN DFPT Γ-point phonons, permittivity and Born charges with their ground state (32 atoms, 40 k-points, further k-points of its own for the field's response): 2.2 min on 16 vCPUs (Intel Xeon)."]}}